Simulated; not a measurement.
{"series": "Ions by the loss of OH from Zr(OH)X, in the gas", "what_changes": "the ligand X", "about": "These values are gathered from the members' own records, and the series may have further members that aren't given here. A pair of members is compared in the methods that have both. The methods disagree on it if two put it in opposite orders, each by more than any stated margin, and it's otherwise too close to tell if one is within that margin. Signs are counted likewise. A percentage is null where the mean size is within the margin. Agreement between methods doesn't show that they're right.", "quantities": [{"quantity": "the threshold at 0 K of dissociative attachment, with the electron on what is lost, in eV", "methods_and_checks": ["A threshold is the least energy that an electron has to bring for the parts at rest, with no barrier or resonance calculated, and a negative one means that the step gives out energy. Single points in PySCF, in a triple-zeta basis with diffuse functions (quadruple zeta for CCSD(T)), on ωB97X-D3(BJ) structures, with a shared spin–orbit shift and, unless the value is vertical, zero-point energy. A member may never have been made. Each ion has the lowest form that any start reached. Other isomers weren't searched for, and may lie lower. Thresholds of attachment aren't checked against measurements."], "members": [{"member": "e⁻ + ZrCp(OH) → ZrCp + OH⁻ (X = Cp)", "note": "The doublet of ZrCp lies too close to its quartet to be sure of its spin.", "ωB97M-V": 3.97, "PBE0-D3(BJ)": 3.87, "r²SCAN-D4": 3.9, "B2GP-PLYP-D3(BJ)": 4.08, "CCSD(T)": 4.02}, {"member": "e⁻ + ZrF(OH) → ZrF + OH⁻ (X = F)", "note": "The methods disagree on the spin of ZrF: the quartet is lower in PBE0-D3(BJ) and r²SCAN-D4, by up to 0.18 eV. The relaxed ZrF is taken as the doublet in every method. The singlet of ZrF(OH) lies too close to its triplet to be sure of its spin. Its own record has more doubts.", "ωB97M-V": 3.69, "PBE0-D3(BJ)": 4.03, "r²SCAN-D4": 3.94, "B2GP-PLYP-D3(BJ)": 3.8, "CCSD(T)": 3.61}, {"member": "e⁻ + ZrCl(OH) → ZrCl + OH⁻ (X = Cl)", "note": "The singlet of ZrCl(OH) lies too close to its triplet to be sure of its spin. The doublet of ZrCl lies too close to its quartet to be sure of its spin.", "ωB97M-V": 3.96, "PBE0-D3(BJ)": 3.93, "r²SCAN-D4": 3.9, "B2GP-PLYP-D3(BJ)": 4.05, "CCSD(T)": 4.07}, {"member": "e⁻ + Zr(NMe2)(OH) → Zr(NMe2) + OH⁻ (X = NMe2, dimethylamido)", "note": "The methods disagree on the spin of Zr(NMe2)(OH): the triplet is lower in PBE0-D3(BJ) and r²SCAN-D4, by up to 0.05 eV. The relaxed Zr(NMe2)(OH) is taken as the singlet in every method. The methods disagree on the spin of Zr(NMe2): the quartet is lower in r²SCAN-D4, by up to 0.06 eV. The relaxed Zr(NMe2) is taken as the doublet in every method. Its own record has more doubts.", "ωB97M-V": 3.73, "PBE0-D3(BJ)": 3.87, "r²SCAN-D4": 3.89, "B2GP-PLYP-D3(BJ)": 3.71, "CCSD(T)": 3.62}, {"member": "e⁻ + Zr(OH)2 → Zr(OH) + OH⁻ (X = OH, hydroxo)", "note": "The methods disagree on the spin of Zr(OH)2: the singlet is lower in ωB97M-V, by up to 0.05 eV. The relaxed Zr(OH)2 is taken as the triplet in every method. In the reference determinant of B2GP-PLYP-D3(BJ), Zr(OH) is a mixture of spins (⟨S²⟩ is 0.98, against 0.75 for a pure doublet), which makes B2GP-PLYP-D3(BJ) less sure.", "ωB97M-V": 3.62, "PBE0-D3(BJ)": 3.92, "r²SCAN-D4": 3.92, "B2GP-PLYP-D3(BJ)": 3.74, "CCSD(T)": 3.54}], "agreement": {"margin": 0.05, "all methods": {"on_each_member's_sign": {"agree": 5, "disagree": 0}, "on_each_pair's_order": {"agree": 0, "disagree": 2, "too_close_to_tell": 8}}, "PBE0-D3(BJ) against ωB97M-V": {"on_each_member's_sign": {"agree": 5, "disagree": 0}, "on_each_pair's_order": {"agree": 2, "disagree": 2, "too_close_to_tell": 6}, "mean_difference": 0.13, "mean_absolute_difference_as_percent_of_the_mean_size": 4.8, "mean_absolute_difference_in_changes_between_members_as_percent_of_their_mean_size": 124.7}, "r²SCAN-D4 against ωB97M-V": {"on_each_member's_sign": {"agree": 5, "disagree": 0}, "on_each_pair's_order": {"agree": 0, "disagree": 0, "too_close_to_tell": 10}, "mean_difference": 0.116, "mean_absolute_difference_as_percent_of_the_mean_size": 4.4, "mean_absolute_difference_in_changes_between_members_as_percent_of_their_mean_size": 108.2}, "B2GP-PLYP-D3(BJ) against ωB97M-V": {"on_each_member's_sign": {"agree": 5, "disagree": 0}, "on_each_pair's_order": {"agree": 7, "disagree": 0, "too_close_to_tell": 3}, "mean_difference": 0.082, "mean_absolute_difference_as_percent_of_the_mean_size": 2.4, "mean_absolute_difference_in_changes_between_members_as_percent_of_their_mean_size": 30.9}, "CCSD(T) against ωB97M-V": {"on_each_member's_sign": {"agree": 5, "disagree": 0}, "on_each_pair's_order": {"agree": 8, "disagree": 0, "too_close_to_tell": 2}, "mean_difference": -0.022, "mean_absolute_difference_as_percent_of_the_mean_size": 2.3, "mean_absolute_difference_in_changes_between_members_as_percent_of_their_mean_size": 58.8}}}, {"quantity": "the threshold at 0 K of dissociative ionisation, in eV", "methods_and_checks": ["A threshold is the least energy that an electron has to bring for the parts at rest, with no barrier or resonance calculated, and a negative one means that the step gives out energy. Single points in PySCF, in a triple-zeta basis with diffuse functions (quadruple zeta for CCSD(T)), on ωB97X-D3(BJ) structures, with a shared spin–orbit shift and, unless the value is vertical, zero-point energy. A member may never have been made. Each ion has the lowest form that any start reached. Other isomers weren't searched for, and may lie lower. The check that follows covers only the members that are marked as within it. On 16 measured thresholds of dissociative ionisation (of halomethanes, three hydrides and three carbonyls), ωB97M-V is off by a mean of 0.25 eV (2.1%), which passes the limit of 3% that was set beforehand, as do its trends."], "members": [{"member": "e⁻ + ZrCp(OH) → ZrCp⁺ + OH + 2 e⁻ (X = Cp)", "ωB97M-V": 11.02, "PBE0-D3(BJ)": 10.92, "r²SCAN-D4": 11.01, "B2GP-PLYP-D3(BJ)": 11.15, "CCSD(T)": 11.24}, {"member": "e⁻ + ZrF(OH) → ZrF⁺ + OH + 2 e⁻ (X = F)", "note": "The singlet of ZrF(OH) lies too close to its triplet to be sure of its spin.", "ωB97M-V": 12.16, "PBE0-D3(BJ)": 12.16, "r²SCAN-D4": 12.2, "B2GP-PLYP-D3(BJ)": 12.24, "CCSD(T)": 12.29}, {"member": "e⁻ + ZrCl(OH) → ZrCl⁺ + OH + 2 e⁻ (X = Cl)", "note": "The singlet of ZrCl(OH) lies too close to its triplet to be sure of its spin.", "ωB97M-V": 12.19, "PBE0-D3(BJ)": 12.13, "r²SCAN-D4": 12.18, "B2GP-PLYP-D3(BJ)": 12.24, "CCSD(T)": 12.32}, {"member": "e⁻ + Zr(NMe2)(OH) → Zr(NMe2)⁺ (rearranged) + OH + 2 e⁻ (X = NMe2, dimethylamido)", "note": "Zr(NMe2)⁺ has 1 new Zr–C contact at a bonding distance (2.59 Å) and 1 new Zr–H contact at a bonding distance (2.32 Å). So this value isn't comparable with an intact ion's. The methods disagree on the spin of Zr(NMe2)(OH): the triplet is lower in PBE0-D3(BJ) and r²SCAN-D4, by up to 0.05 eV. The relaxed Zr(NMe2)(OH) is taken as the singlet in every method. In ωB97M-V, Zr(NMe2)(OH) is a mixture of spins (⟨S²⟩ is 0.56, against 0.00 for a pure singlet), and no energy is corrected for that.", "ωB97M-V": 11.17, "PBE0-D3(BJ)": 10.94, "r²SCAN-D4": 10.98, "B2GP-PLYP-D3(BJ)": 11.1, "CCSD(T)": 11.28}, {"member": "e⁻ + Zr(OH)2 → Zr(OH)⁺ + OH + 2 e⁻ (X = OH, hydroxo)", "note": "The methods disagree on the spin of Zr(OH)2: the singlet is lower in ωB97M-V, by up to 0.05 eV. The relaxed Zr(OH)2 is taken as the triplet in every method.", "ωB97M-V": 11.53, "PBE0-D3(BJ)": 11.49, "r²SCAN-D4": 11.53, "B2GP-PLYP-D3(BJ)": 11.6, "CCSD(T)": 11.67}], "agreement": {"margin": 0.05, "all methods": {"on_each_member's_sign": {"agree": 5, "disagree": 0}, "on_each_pair's_order": {"agree": 8, "disagree": 0, "too_close_to_tell": 2}}, "PBE0-D3(BJ) against ωB97M-V": {"on_each_member's_sign": {"agree": 5, "disagree": 0}, "on_each_pair's_order": {"agree": 8, "disagree": 0, "too_close_to_tell": 2}, "mean_difference": -0.086, "mean_absolute_difference_as_percent_of_the_mean_size": 0.7, "mean_absolute_difference_in_changes_between_members_as_percent_of_their_mean_size": 15.6}, "r²SCAN-D4 against ωB97M-V": {"on_each_member's_sign": {"agree": 5, "disagree": 0}, "on_each_pair's_order": {"agree": 8, "disagree": 0, "too_close_to_tell": 2}, "mean_difference": -0.034, "mean_absolute_difference_as_percent_of_the_mean_size": 0.4, "mean_absolute_difference_in_changes_between_members_as_percent_of_their_mean_size": 14.1}, "B2GP-PLYP-D3(BJ) against ωB97M-V": {"on_each_member's_sign": {"agree": 5, "disagree": 0}, "on_each_pair's_order": {"agree": 8, "disagree": 0, "too_close_to_tell": 2}, "mean_difference": 0.052, "mean_absolute_difference_as_percent_of_the_mean_size": 0.7, "mean_absolute_difference_in_changes_between_members_as_percent_of_their_mean_size": 12.9}, "CCSD(T) against ωB97M-V": {"on_each_member's_sign": {"agree": 5, "disagree": 0}, "on_each_pair's_order": {"agree": 8, "disagree": 0, "too_close_to_tell": 2}, "mean_difference": 0.146, "mean_absolute_difference_as_percent_of_the_mean_size": 1.3, "mean_absolute_difference_in_changes_between_members_as_percent_of_their_mean_size": 6.9}}}, {"quantity": "the threshold at 0 K of dissociative attachment, with the electron on what remains, in eV", "methods_and_checks": ["A threshold is the least energy that an electron has to bring for the parts at rest, with no barrier or resonance calculated, and a negative one means that the step gives out energy. Single points in PySCF, in a triple-zeta basis with diffuse functions (quadruple zeta for CCSD(T)), on ωB97X-D3(BJ) structures, with a shared spin–orbit shift and, unless the value is vertical, zero-point energy. A member may never have been made. Each ion has the lowest form that any start reached. Other isomers weren't searched for, and may lie lower. Thresholds of attachment aren't checked against measurements."], "members": [{"member": "e⁻ + ZrCp(OH) → ZrCp⁻ + OH (X = Cp)", "note": "In ωB97M-V, ZrCp⁻ is a mixture of spins (⟨S²⟩ is 2.20, against 2.00 for a pure triplet), and no energy is corrected for that.", "ωB97M-V": 5.03, "PBE0-D3(BJ)": 4.83, "r²SCAN-D4": 4.87, "B2GP-PLYP-D3(BJ)": 5.15, "CCSD(T)": 4.92}, {"member": "e⁻ + ZrF(OH) → ZrF⁻ + OH (X = F)", "note": "The singlet of ZrF(OH) lies too close to its triplet to be sure of its spin. In the reference determinant of B2GP-PLYP-D3(BJ), ZrF⁻ is a mixture of spins (⟨S²⟩ is 2.21, against 2.00 for a pure triplet), which makes B2GP-PLYP-D3(BJ) less sure.", "ωB97M-V": 4.61, "PBE0-D3(BJ)": 4.62, "r²SCAN-D4": 4.7, "B2GP-PLYP-D3(BJ)": 4.83, "CCSD(T)": 4.61}, {"member": "e⁻ + ZrCl(OH) → ZrCl⁻ + OH (X = Cl)", "note": "The singlet of ZrCl(OH) lies too close to its triplet to be sure of its spin. In the reference determinant of B2GP-PLYP-D3(BJ), ZrCl⁻ is a mixture of spins (⟨S²⟩ is 2.22, against 2.00 for a pure triplet), which makes B2GP-PLYP-D3(BJ) less sure.", "ωB97M-V": 4.54, "PBE0-D3(BJ)": 4.56, "r²SCAN-D4": 4.61, "B2GP-PLYP-D3(BJ)": 4.71, "CCSD(T)": 4.55}, {"member": "e⁻ + Zr(NMe2)(OH) → Zr(NMe2)⁻ + OH (X = NMe2, dimethylamido)", "note": "The methods disagree on the spin of Zr(NMe2)(OH): the triplet is lower in PBE0-D3(BJ) and r²SCAN-D4, by up to 0.05 eV. The relaxed Zr(NMe2)(OH) is taken as the singlet in every method. In ωB97M-V, Zr(NMe2)(OH) is a mixture of spins (⟨S²⟩ is 0.56, against 0.00 for a pure singlet), and no energy is corrected for that. Its own record has more doubts.", "ωB97M-V": 5.01, "PBE0-D3(BJ)": 4.88, "r²SCAN-D4": 4.91, "B2GP-PLYP-D3(BJ)": 5.11, "CCSD(T)": 4.99}, {"member": "e⁻ + Zr(OH)2 → Zr(OH)⁻ + OH (X = OH, hydroxo)", "note": "The methods disagree on the spin of Zr(OH)2: the singlet is lower in ωB97M-V, by up to 0.05 eV. The relaxed Zr(OH)2 is taken as the triplet in every method. In the reference determinant of B2GP-PLYP-D3(BJ), Zr(OH)⁻ is a mixture of spins (⟨S²⟩ is 2.21, against 2.00 for a pure triplet), which makes B2GP-PLYP-D3(BJ) less sure.", "ωB97M-V": 4.88, "PBE0-D3(BJ)": 4.86, "r²SCAN-D4": 4.92, "B2GP-PLYP-D3(BJ)": 5.1, "CCSD(T)": 4.89}], "agreement": {"margin": 0.05, "all methods": {"on_each_member's_sign": {"agree": 5, "disagree": 0}, "on_each_pair's_order": {"agree": 7, "disagree": 0, "too_close_to_tell": 3}}, "PBE0-D3(BJ) against ωB97M-V": {"on_each_member's_sign": {"agree": 5, "disagree": 0}, "on_each_pair's_order": {"agree": 7, "disagree": 0, "too_close_to_tell": 3}, "mean_difference": -0.064, "mean_absolute_difference_as_percent_of_the_mean_size": 1.6, "mean_absolute_difference_in_changes_between_members_as_percent_of_their_mean_size": 42.0}, "r²SCAN-D4 against ωB97M-V": {"on_each_member's_sign": {"agree": 5, "disagree": 0}, "on_each_pair's_order": {"agree": 7, "disagree": 0, "too_close_to_tell": 3}, "mean_difference": -0.012, "mean_absolute_difference_as_percent_of_the_mean_size": 1.9, "mean_absolute_difference_in_changes_between_members_as_percent_of_their_mean_size": 48.6}, "B2GP-PLYP-D3(BJ) against ωB97M-V": {"on_each_member's_sign": {"agree": 5, "disagree": 0}, "on_each_pair's_order": {"agree": 7, "disagree": 0, "too_close_to_tell": 3}, "mean_difference": 0.166, "mean_absolute_difference_as_percent_of_the_mean_size": 3.4, "mean_absolute_difference_in_changes_between_members_as_percent_of_their_mean_size": 24.6}, "CCSD(T) against ωB97M-V": {"on_each_member's_sign": {"agree": 5, "disagree": 0}, "on_each_pair's_order": {"agree": 8, "disagree": 0, "too_close_to_tell": 2}, "mean_difference": -0.022, "mean_absolute_difference_as_percent_of_the_mean_size": 0.6, "mean_absolute_difference_in_changes_between_members_as_percent_of_their_mean_size": 19.6}}}]}